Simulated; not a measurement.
{"formula": "Rb2TeSe2", "space_group": "Cmc2_1", "property": "infrared spectrum", "method": {"name": "r²SCAN+rVV10, from the harmonic vibrations at Γ and the Born charges, with the response to a field in r²SCAN", "program": "dft", "known_error": "In our tests of r²SCAN on 200 measured infrared and Raman lines of 41 crystals, half of the frequencies were within 1.6% and nine in ten within 7%, soft ones worst, but no intensity was compared with a measurement."}, "notes": ["By symmetry, the optical modes are 6A2, seen in Raman spectra alone; and 8A1 + 5B1 + 8B2, seen in both Raman and infrared spectra.", "Only a few kinds of bond are examined in naming a mode's motion, so it may also stretch others.", "The lines are at their harmonic, transverse frequencies. Stability away from Γ wasn't calculated. Intensities are areas, averaged over directions and for a mole of the formula as it's written. A relative one has the largest as 100, and is null where symmetry forbids the line. Brackets give the direction of the field that is absorbed. Only the main shares of the kinetic energy are given.", "The values leave out spin–orbit coupling.", "The remaining notes are on the crystal's structure and ground state.", "Without spin–orbit coupling, a narrow gap in r²SCAN+rVV10 of a compound of Sb, Te, Hg or Tl can be too wide as well as too narrow."], "values": {"infrared_active_lines": 21, "strongest_line_cm-1": 184, "its_intensity_km_per_mol": 309, "total_intensity_km_per_mol": 637, "highest_polar_longitudinal_frequency_cm-1": 218, "lines": [{"frequency_cm-1": 44, "symmetry": "B1 (∥ a)", "relative_intensity": 0, "raman_active": true, "kinetic_energy": "Se 47%, Rb 44%"}, {"frequency_cm-1": 49, "symmetry": "A2", "relative_intensity": null, "raman_active": true, "kinetic_energy": "Rb 70%, Se 21%"}, {"frequency_cm-1": 50, "symmetry": "A1 (∥ c)", "relative_intensity": 0, "raman_active": true, "kinetic_energy": "Se 45%, Rb 31%, Te 24%", "motion": "shifts TeSe₂ groups"}, {"frequency_cm-1": 53, "symmetry": "B1 (∥ a)", "relative_intensity": 6, "raman_active": true, "kinetic_energy": "Rb 42%, Se 36%, Te 23%"}, {"frequency_cm-1": 55, "symmetry": "B2 (∥ b)", "relative_intensity": 0, "raman_active": true, "kinetic_energy": "Te 49%, Rb 36%"}, {"frequency_cm-1": 56, "symmetry": "A2", "relative_intensity": null, "raman_active": true, "kinetic_energy": "Rb 59%, Se 23%, Te 19%"}, {"frequency_cm-1": 60, "symmetry": "A2", "relative_intensity": null, "raman_active": true, "kinetic_energy": "Se 35%, Te 33%, Rb 32%"}, {"frequency_cm-1": 67, "symmetry": "A1 (∥ c)", "relative_intensity": 0, "raman_active": true, "kinetic_energy": "Rb 89%"}, {"frequency_cm-1": 75, "symmetry": "A1 (∥ c)", "relative_intensity": 0, "raman_active": true, "kinetic_energy": "Rb 97%"}, {"frequency_cm-1": 76, "symmetry": "B2 (∥ b)", "relative_intensity": 0, "raman_active": true, "kinetic_energy": "Rb 80%, Se 18%"}, {"frequency_cm-1": 78, "symmetry": "B2 (∥ b)", "relative_intensity": 6, "raman_active": true, "kinetic_energy": "Rb 88%"}, {"frequency_cm-1": 80, "symmetry": "A1 (∥ c)", "relative_intensity": 1, "raman_active": true, "kinetic_energy": "Se 45%, Rb 33%, Te 23%"}, {"frequency_cm-1": 81, "symmetry": "A2", "relative_intensity": null, "raman_active": true, "kinetic_energy": "Se 80%, Rb 19%", "motion": "turns TeSe₂ groups"}, {"frequency_cm-1": 84, "symmetry": "B1 (∥ a)", "relative_intensity": 1, "raman_active": true, "kinetic_energy": "Se 53%, Rb 46%"}, {"frequency_cm-1": 88, "symmetry": "A1 (∥ c)", "relative_intensity": 3, "raman_active": true, "kinetic_energy": "Te 54%, Rb 28%, Se 18%"}, {"frequency_cm-1": 91, "symmetry": "A2", "relative_intensity": null, "raman_active": true, "kinetic_energy": "Se 79%, Rb 21%", "motion": "turns TeSe₂ groups"}, {"frequency_cm-1": 91, "symmetry": "B2 (∥ b)", "relative_intensity": 0, "raman_active": true, "kinetic_energy": "Rb 50%, Se 32%, Te 17%"}, {"frequency_cm-1": 100, "symmetry": "B1 (∥ a)", "relative_intensity": 5, "raman_active": true, "kinetic_energy": "Se 70%, Rb 30%", "motion": "turns TeSe₂ groups"}, {"frequency_cm-1": 104, "symmetry": "B2 (∥ b)", "relative_intensity": 12, "raman_active": true, "kinetic_energy": "Rb 68%, Se 26%"}, {"frequency_cm-1": 105, "symmetry": "A1 (∥ c)", "relative_intensity": 10, "raman_active": true, "kinetic_energy": "Rb 48%, Te 27%, Se 24%"}, {"frequency_cm-1": 116, "symmetry": "B2 (∥ b)", "relative_intensity": 0, "raman_active": true, "kinetic_energy": "Te 49%, Se 44%", "motion": "turns TeSe₂ groups"}, {"frequency_cm-1": 119, "symmetry": "A1 (∥ c)", "relative_intensity": 6, "raman_active": true, "kinetic_energy": "Se 60%, Rb 37%"}, {"frequency_cm-1": 127, "symmetry": "B2 (∥ b)", "relative_intensity": 2, "raman_active": true, "kinetic_energy": "Se 54%, Rb 33%"}, {"frequency_cm-1": 184, "symmetry": "B1 (∥ a)", "relative_intensity": 100, "raman_active": true, "kinetic_energy": "Se 60%, Te 40%", "motion": "stretches Te–Se antisymmetrically"}, {"frequency_cm-1": 195, "symmetry": "A1 (∥ c)", "relative_intensity": 47, "raman_active": true, "kinetic_energy": "Se 68%, Te 32%", "motion": "stretches Te–Se symmetrically"}, {"frequency_cm-1": 205, "symmetry": "A2", "relative_intensity": null, "raman_active": true, "kinetic_energy": "Se 62%, Te 38%", "motion": "stretches Te–Se antisymmetrically"}, {"frequency_cm-1": 216, "symmetry": "B2 (∥ b)", "relative_intensity": 3, "raman_active": true, "kinetic_energy": "Se 68%, Te 32%", "motion": "stretches Te–Se symmetrically"}]}, "structure": {"cell": {"a": 7.917, "b": 10.927, "c": 7.972}, "sites": [["Rb", "4a", 0, 0.0767, 0], ["Rb", "4a", 0, 0.3996, 0.2], ["Te", "4a", 0, 0.279, 0.6419], ["Se", "8b", 0.2544, 0.1609, 0.3386]], "relaxed_in": "r²SCAN+rVV10", "starting_structure": "a calculated one from the Materials Cloud three-dimensional crystals database, as copied in the data set Massive Atomic Diversity"}, "ground_state": {"method": "r²SCAN+rVV10", "program": "dft", "energy_above_hull_meV_per_atom": 0, "magnetic_order": "none"}, "notes_on_the_results": {"notes": ["The Born charges, as means over directions and each element's atoms, are 1.17 for Rb, 1.53 for Te and −1.94 for Se. A line's dipole needn't follow from the mean Born charges, since their principal values run from −1.15 to 3.26 for Te and from −3.70 to −0.98 for Se."]}, "run_times": {"this_property": ["r²SCAN+rVV10 finite-difference Γ-point phonons with their ground state (10 atoms, 60 k-points): 72 s on 16 vCPUs (AMD EPYC).", "r²SCAN DFPT permittivity and Born charges with their ground state (10 atoms, 60 k-points, 240-point k-mesh for the density and further k-points of its own for the field's response): 60 s on 16 vCPUs (AMD EPYC).", "Together these used 35 vCPU-minutes."]}}